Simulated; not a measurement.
{"formula": "CoSn", "space_group": "P6/mmm", "property": "a calculation that gave no result", "of": {"calculation": "a search for hops in a learned potential", "settings": {"ion": "Co", "by": "interstitial"}}, "method": {"name": "a search for hops in a learned potential, for the crystal as relaxed in r²SCAN", "program": "UPET 0.3.1, and the DFT code"}, "notes": ["The remaining notes are on the crystal's structure and ground state.", "r²SCAN puts the magnetic metals Cr, Fe and Co too low in energy beside many of their compounds, so one that has been made can seem unstable, most of all where that element is among its competing phases. r²SCAN puts grey tin, the reference for Sn, about 0.1 eV per atom too far below white tin, the metal (against the real difference in Mehl et al., arXiv:2010.07168). So a metal's formation energy can be about 0.1 eV too high for each Sn atom, as our fit to measured intermetallics also finds, with a wide scatter. That changes its energy above the hull only where elemental Sn is a competing phase.", "r²SCAN can give a metal moments that are too large, or that the real one lacks, and can choose the wrong order."], "caution": "The crystal's structure or ground state is in some doubt; see the notes after the results.", "structure": {"cell": {"a": 5.256, "c": 4.291}, "sites": [["Co", "3f", 0.5, 0, 0], ["Sn", "1a", 0, 0, 0], ["Sn", "2d", "1/3", "2/3", 0.5]], "relaxed_in": "r²SCAN", "starting_structure": "a calculated one from the Materials Project"}, "ground_state": {"method": "r²SCAN", "program": "dft", "energy_above_hull_meV_per_atom": 52, "magnetic_order": "antiferromagnetic"}, "notes_on_the_results": {"notes": ["No barrier is given for interstitial Co, since the search in the learned potential failed to reach the saddle of a hop that may decide the barrier. So DFT had no sound path to calculate. The search ran in the learned potential PET-OMat, in a supercell of 96 atoms that repeats every 10.5 Å, with the crystal's lattice held. The interstitial and its saddles were then relaxed again in a cell of 288 atoms (18.2 Å), whose energies are given. The interstitial is at (0.11, 0.22, 0.50), with 5 Sn at 2.39 to 2.76 Å and 4 Co at 2.76 to 2.83 Å. Energies are counted from the interstitial's lowest form. The lowest hops are one of 1.00 Å in the ab plane, with its saddle at 0.01 eV; one of 2.00 Å in the ab plane, at 0.02 eV; one of 3.49 Å in the ab plane, at 1.40 eV; one of 3.54 Å in the ab plane, at 1.43 eV; one of 5.26 Å along a, at 1.43 eV. Of 40 candidate hops, 28 were followed to a saddle, and 7 of those proved to be several hops in a row. As the potential relaxes them, without DFT, the hops that it followed to a saddle cross the crystal in the ab plane at 1.40 eV, which is at best an upper limit. That figure doesn't count as a value. Halfway along, and roughly relaxed by the potential in the smaller cell, one hop whose saddle wasn't reached lies at 1.88 eV. The search broke down there, so that is no result. Its band had its highest image at 2.70 eV when given up, which is no result either. Every barrier, place, length and energy here, but the perfect crystal's, comes from structures that the learned potential relaxed and DFT didn't. Fixed settings of the search for hops, unless a run says otherwise: BFGS relaxes the defect's forms to 0.015 eV/Å or for 150 steps, whichever comes first. Each hop is first relaxed halfway along, in up to 5 of the roomiest ways past the atoms in between. Only hops that may bear on a barrier, and a few more, get a band, by one of those ways. Another way gets one only if its middle lies below that band's top, so a lower way can be missed. A band starts with 5 to 9 images between its ends, and has springs of 1 eV/Å² and the improved tangent. FIRE moves it to 0.3 eV/Å or for 25 steps, and then, with its top image climbing and looser limits for the others, to 0.04 eV/Å or for 80 steps. A band that passes a resting place is split there. A top image that hasn't settled is then moved on its own, by BFGS. A hop is given up if its ends relax to other places, if over 0.12 eV/Å is left on its top image, or if an atom jumps over 2.2 Å between images. In a larger cell BFGS relaxes each form and saddle to 0.01 eV/Å or for 110 steps, with a saddle kept from moving along its band. Any band still running 120 minutes into the search is stopped, and so is any relaxation at 180 minutes. Within one search, any second potential only recalculates the energies, with no atom moved, and its figures aren't given here.", "The remaining notes are on the crystal's structure and ground state.", "Learned potentials relaxed some other structures of this formula and put them higher, and DFT didn't calculate them, so one may still be lower.", "A non-collinear magnetic order, of which none was calculated, is likely to be lower.", "In its magnetic order, a distortion strains the crystal by up to 1.7% and shifts atoms by up to 0.02 Å, which is averaged out in the structure that is given."]}, "run_times": {"this_calculation": ["The learned potential PET-OMat, relaxations and nudged elastic bands for an interstitial's hops, then single points of the smaller cell in MACE-MPA-0 (97 atoms, at least 28 paths, minima and saddles relaxed again with 289 atoms): 98 min on 16 vCPUs (AMD EPYC)."]}}